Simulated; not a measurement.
{"formula": "CrHP2O7·7H2O", "space_group": "P-1", "property": "relaxed structure and formation energy", "method": {"name": "r²SCAN+U+rVV10 (U = 1 eV on Cr)", "program": "dft", "known_error": "On molecular and organic crystals with hydrogen in our tests, none with a Hubbard U, it put 14 formation energies 0.1 eV per atom below their measured enthalpies, and made volumes 5% too small, on average. Its competing phases and elements may have used any of our builds. Put on one zero, their energies agreed within 0.13 meV per atom in nine of ten, but about one magnetic run in fifty ended in another state."}, "notes": ["The hull is built from a list of measured and predicted phases of these elements, in the same method. Most of those were relaxed by a learned potential and then loosely by DFT, which in a few left the potential's cell as it was.", "The energies of the metals with a U, and of O₂, F₂ and Cl₂, each have a shift that is fitted to measured formation enthalpies.", "The formation energy leaves out zero-point energy, which matters with so much hydrogen.", "A label such as H1 counts that element's sites, in the structure's order.", "The formation energy is relative to Cr's fitted energy, H₂ molecules, black P (measured enthalpies usually start from red P or else from white P, which lies higher) and O₂'s fitted energy.", "Our list of phases has no other structure of this formula, so none was compared.", "In our tests on oxides, the gap in r²SCAN with a U missed measured ones by 0.5 eV on average, and was about as often too wide as too narrow.", "r²SCAN+U+rVV10 can choose the wrong magnetic order, or give one to a crystal that really has none."], "caution": "Some of these results are doubtful; see the notes after them.", "values": {"formation_energy_eV_per_atom": -1.502, "energy_above_hull_meV_per_atom": 0, "band_gap_eV": 4.07, "gap_is_direct": false, "least_direct_gap_eV": 4.1, "density_g_per_cm3": 2.15, "volume_Å3_per_atom": 8.51, "magnetic_order": "ferromagnetic", "kind_of_order_is_decided_in_this_method": false, "net_moment_μB_per_formula_unit": 3.0, "dimensions_of_bonding": 0, "is_polar": false, "nearest_neighbours_Å": {"H–O": 0.98, "P–O": 1.5, "Cr–O": 1.96}, "neighbours": {"Cr": "6 O at 1.96 to 2.00 Å [CrO₆ octahedron, angles 86 to 93°]", "H1, H2, H3, H4 and H9": "1 O at 0.98 to 0.99 Å, facing 1 O at 1.75 to 1.93 Å (O–H···O 155 to 175°)", "H5, H6, H7, H8, H10, H11, H12, H13, H14 and H15": "1 O at 0.99 to 1.01 Å, facing 1 O at 1.54 to 1.72 Å (O–H···O 165 to 179°)", "P1 and P2": "4 O at 1.50 to 1.63 Å", "O1 and O2": "1 P at 1.52 to 1.54 Å and 1 Cr at 1.96 to 1.98 Å (P–O–Cr 125 to 130°)", "O3, O10 and O12": "1 P at 1.50 to 1.51 Å", "O4, O6 and O11": "2 H at 0.98 to 0.99 Å (105 to 108° apart)", "O5, O9, O13 and O14": "2 H at 0.99 to 1.00 Å (106 to 110° apart) and 1 Cr at 1.96 to 2.00 Å", "O7": "1 H at 1.01 Å and 1 P at 1.56 Å", "O8": "2 P at 1.59 and 1.63 Å (127° apart)"}, "lowest_mixture_of_other_formulas": [{"formula": "H2O", "space_group": "R-3", "share_of_atoms": 0.422, "formation_energy_eV_per_atom": -1.085, "structure_is_from": "the Materials Project"}, {"formula": "(H3PO4)2·H2O", "space_group": "P2_1/c", "share_of_atoms": 0.297, "formation_energy_eV_per_atom": -1.584, "structure_is_from": "the Materials Project"}, {"formula": "CrPO4·H2O", "space_group": "C2/c", "share_of_atoms": 0.281, "formation_energy_eV_per_atom": -2.032, "structure_is_by_analogy": true}], "energy_above_that_mixture_meV_per_atom": -3}, "measured": ["Measured at an unlisted temperature: a = 7.038 Å, b = 8.858 Å, c = 10.636 Å, α = 69.19°, β = 89.54° and γ = 68.37° (Merritt et al., Journal of the American Chemical Society 103, 3565, 1981; COD 4124449). The relaxed volume is 4.5% smaller. In the measured cell, the relaxed fractional coordinates put every atom but H within 0.18 Å of its measured place, and every H within 0.32 Å. A measured place of H is often rough, above all where it was found with X-rays, which hardly see H and put it too near the atom that it is bonded to.", "Measured: volume 8.91 Å³/atom (diffraction)."], "structure": {"cell": {"a": 6.926, "b": 8.735, "c": 10.513, "alpha": 68.21, "beta": 88.3, "gamma": 68.41}, "sites": [["Cr", "2i", 0.2247, 0.0822, 0.2313], ["H", "2i", 0.0781, 0.2649, 0.8263], ["H", "2i", 0.1142, 0.0843, 0.8156], ["H", "2i", 0.1758, 0.2779, 0.5993], ["H", "2i", 0.158, 0.2693, 0.4524], ["H", "2i", 0.2263, 0.8574, 0.4738], ["H", "2i", 0.2127, 0.405, 0.1036], ["H", "2i", 0.2332, 0.7635, 0.3671], ["H", "2i", 0.2625, 0.5868, 0.2556], ["H", "2i", 0.3003, 0.4709, 0.4151], ["H", "2i", 0.3962, 0.8749, 0.0907], ["H", "2i", 0.4026, 0.2689, 0.0569], ["H", "2i", 0.436, 0.4644, 0.6767], ["H", "2i", 0.4174, 0.1145, 0.8247], ["H", "2i", 0.4417, 0.0853, 0.5877], ["H", "2i", 0.4609, 0.8838, 0.6538], ["P", "2i", 0.2041, 0.674, 0.7203], ["P", "2i", 0.1965, 0.7346, 0.9729], ["O", "2i", -0.0042, 0.1009, 0.1138], ["O", "2i", 0.0338, 0.2524, 0.3056], ["O", "2i", 0.1502, 0.6135, 0.1055], ["O", "2i", 0.1611, 0.1835, 0.7835], ["O", "2i", 0.1771, 0.8798, 0.378], ["O", "2i", 0.2433, 0.2856, 0.5149], ["O", "2i", 0.2848, 0.4974, 0.6952], ["O", "2i", 0.2724, 0.6138, 0.8804], ["O", "2i", 0.2627, 0.29, 0.0917], ["O", "2i", 0.3028, 0.7995, 0.6359], ["O", "2i", 0.3264, 0.5716, 0.3452], ["O", "2i", 0.3729, 0.7897, 0.9899], ["O", "2i", 0.429, 0.9189, 0.1598], ["O", "2i", 0.4582, 0.0387, 0.3593]], "relaxed_in": "r²SCAN+U+rVV10 (U = 1 eV on Cr)", "before_relaxation": {"source": "a measured one from the Crystallography Open Database", "space_group": "P-1", "cell": {"a": 7.038, "b": 8.858, "c": 10.636, "alpha": 69.19, "beta": 89.54, "gamma": 68.37}, "sites": [["Cr", "2i", 0.2339, 0.0849, 0.228], ["H", "2i", 0.084, 0.237, 0.823], ["H", "2i", 0.139, 0.1, 0.826], ["H", "2i", 0.163, 0.277, 0.596], ["H", "2i", 0.173, 0.284, 0.469], ["H", "2i", 0.198, 0.859, 0.461], ["H", "2i", 0.227, 0.393, 0.09], ["H", "2i", 0.239, 0.79, 0.363], ["H", "2i", 0.274, 0.604, 0.261], ["H", "2i", 0.291, 0.511, 0.397], ["H", "2i", 0.393, 0.891, 0.101], ["H", "2i", 0.41, 0.26, 0.056], ["H", "2i", 0.41, 0.458, 0.68], ["H", "2i", 0.44, 0.111, 0.828], ["H", "2i", 0.458, 0.064, 0.606], ["H", "2i", 0.473, 0.887, 0.67], ["P", "2i", 0.1884, 0.6851, 0.7171], ["P", "2i", 0.1909, 0.7368, 0.9696], ["O", "2i", 0.0075, 0.1074, 0.1112], ["O", "2i", 0.0458, 0.246, 0.3046], ["O", "2i", 0.1587, 0.613, 0.0991], ["O", "2i", 0.1623, 0.1881, 0.7864], ["O", "2i", 0.1977, 0.8832, 0.3704], ["O", "2i", 0.2456, 0.2924, 0.5131], ["O", "2i", 0.2652, 0.5124, 0.6893], ["O", "2i", 0.2654, 0.6223, 0.8743], ["O", "2i", 0.2775, 0.2854, 0.0964], ["O", "2i", 0.2787, 0.8104, 0.6337], ["O", "2i", 0.3405, 0.5705, 0.3397], ["O", "2i", 0.3588, 0.7981, 0.9839], ["O", "2i", 0.4269, 0.9253, 0.1536], ["O", "2i", 0.471, 0.0404, 0.3541]]}}, "notes_on_the_results": {"notes": ["DFT reaches this structure both by itself and after a learned potential has taken the relaxation's first steps. No distortion of lower symmetry was looked for, except any that an order of spins or orbitals brings, so the crystal may be unstable against one.", "The lowest orders that were compared lie within 1 meV per magnetic atom of each other, so in this method the crystal would order only below about 10 K, if at all, unless other pairs of spins couple more strongly.", "Through its 6 O, Cr shares corners with 2 P. Through its 4 O, each P shares corners with 1 Cr and 1 P (P–O–P 127°).", "The strongest bonds, judged by their lengths, form separate CrH₉P₂O₁₁ and H₂O groups, and the shortest contact between those is H–O at 1.54 Å. That joins two of one kind of part, and not parts of different kinds. Between atoms other than H it is O–O at 2.54 Å.", "The relaxed crystal is itself among the listed phases, one from the Materials Project, and the Materials Project or the COD lists a sample in its space group.", "The magnetic order is undecided, since the lowest states are too close to rank with confidence.", "The gap depends on the order: in r²SCAN+U+rVV10 and on the same k-points, another state, with opposed spins and no net moment, has a gap that is 0.06 eV wider.", "Occupations of the d shells' natural orbitals, out of 1 for each spin, with U = 1 eV on Cr: Cr, majority 0.98 × 3, 0.28 × 2 and minority 0.23, 0.22, 0.08 × 2, 0.06.", "The band gap is indirect, from the zone-boundary point k = (0, 0.5, 0) to a point near k = (0.31, 0.45, 0.17). Both edges of the gap belong to the majority spin. The least direct gap within one spin lies at a point near k = (0.17, 0.6, 0.08). Here k is in the reciprocal axes of the conventional cell."]}, "run_times": {"relaxation_and_ground_state": ["The learned potential PET-OMat, first guess at the structure, which DFT may not use (64 atoms): 18 s on 4 vCPUs (Intel Xeon).", "r²SCAN+U+rVV10 single point, 25 runs: from 9 s (64 atoms, 18 k-points, spin-polarised, light settings) to 37 s (128 atoms, 9 k-points, spin-polarised, light settings) on 16 vCPUs, summing to 6.9 min.", "r²SCAN+U+rVV10 relaxation, 4 runs (64 atoms, spin-polarised): from 35 s (12 k-points, 9 steps) to 1.7 min (90 k-points, 2 steps) on 16 vCPUs (AMD EPYC), summing to 4.0 min.", "r²SCAN+U+rVV10 single point with band energies, 2 runs (64 atoms, 90 k-points, spin-polarised): 78 s (bands at 95 k-points) and 5.0 min (bands at 54 k-points) on 16 vCPUs.", "Together these used 4.6 vCPU-hours."]}}